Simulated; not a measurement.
{"material": "A free film of monoclinic (P2₁/c) ZrO2 with (-111) faces, 5 layers of cations thick, at its crystal's own lattice, with 1 × (O replaced by 2 Cl) on each face of the cell", "series": ["A free film of monoclinic (P2₁/c) ZrO2 with (-111) faces, 5 layers of cations thick, at its crystal's own lattice, with both faces ended alike. What changes is the ending.", "A free film of a compound in the phase monoclinic (P2₁/c) with (-111) faces, 5 layers of cations thick, at its crystal's own lattice, with 1 × (O replaced by 2 Cl) on each face of the cell. What changes is the compound.", "A free film of ZrO2 with faces that come from the fluorite cube's {111}, 5 layers of cations thick, at its crystal's own lattice, with 1 × (O replaced by 2 Cl) on each face of the cell. What changes is the phase and its face."], "method": "Plane-wave PAW DFT in VASP 6.6.1, with static nuclei and a 600 eV cutoff, on a neutral periodic film of Zr20O38Cl4 with 14 Å of vacuum and a dipole correction. It was cut from the crystal's r²SCAN+rVV10 structure (indexed on a cell of 5.130, 5.234 and 5.291 Å at 90.0°, 99.1° and 90.0°), with a face of 6.760 × 7.328 Å at 63.6°. Energies are on a 1×2 k-mesh that is shifted off Γ. Levels are on a 2×2 one with Γ, which can miss a band's edge, and so are HSE06's energies, as differences from r²SCAN+rVV10's. One-shot HSE06 is HSE06's energy and levels on r²SCAN+rVV10's orbitals, without self-consistency. There is no vibrational energy, substrate or electrode. The learned potential PET-MAD, with an electrostatic term of ours, relaxed 429 arrangements of a face on 1 cut of the crystal, with the inside held, and then 27 whole films. With its steps, r²SCAN+rVV10 relaxed 1 structure. No larger cell was searched, and no other phase unless the film fell into it. Every atom was free, with no symmetry. The other functionals' values are single points on that structure and on its crystal's. By our own marks, a film keeps its phase if at most a twentieth of its middle layers' bonds break, as few are new, and as vectors they lie within 0.42 Å of the crystal's on average. A bond that moves by over 1.2 Å counts as broken.", "known_errors": ["We have no measured energy for this sort of ending.", "The crystals' ionisation energies in HSE06, one-shot or self-consistent, against 9 from photoemission on oxides and GaN: 7% off on average (our mark is 10%), and 3 are too large in size; the changes between them are 71% off (mark 50%), and 24 of 27 go the right way. This missed our marks.", "A search with twice the effort, from another seed, found a lower form, by over 0.02 J/m², in 3 of 34 films with an ending or moved ions that keep their phase. The largest gain was 0.09 J/m², or 8% of their mean surface energy.", "The records give the forms so found, but a film with no such start may have missed as much.", "In PBEsol, Quantum ESPRESSO's energies for each area differ from VASP's by 1.1% on average, in 82 of our bare films.", "On average over the 319 of our bare ZrO2 films that had both, one-shot HSE06 differs from self-consistent HSE06 by 0.2% in the energy for each area, +0.05 eV (+0.6%) in the ionisation energy and +0.12 eV (+2.4%) in the gap."], "thickness_at_the_crystal's_density_nm": 1.58, "r²SCAN+rVV10_phase": "Of the 50 bonds that its middle has as cut, it has broken 0, and it has made 0 new. As vectors they lie 0.04 Å from the crystal's. The coordination there is 6.7. So it keeps its phase.", "energies": {"about": "The film's energy over that of its crystal and the gases, for the area of its two faces, so it's their mean. The cell takes up 4 HCl and gives off 2 H2O, as free molecules at 0 K.", "surface_energy_J_per_m2": {"r²SCAN+rVV10": 0.553, "r²SCAN": 0.427, "PBEsol": 0.39, "LDA": 0.469, "one-shot HSE06": 0.373, "spread_as_percent_of_the_main_value": 33}, "the_compound's_usual_phase": "monoclinic (P2₁/c)", "the_film's_energy_over_that_phase's_crystal_and_the_gases_meV_per_cation": {"r²SCAN+rVV10": 153.2, "r²SCAN": 118.2, "PBEsol": 108.0, "LDA": 130.0, "one-shot HSE06": 103.4}, "coverage": "2.25 × (O replaced by 2 Cl) per nm²", "energy_of_the_change_from_the_bare_film_eV": {"for": "each (O replaced by 2 Cl)", "r²SCAN+rVV10": -2.242, "r²SCAN": -1.976, "PBEsol": -1.917, "LDA": -2.284, "one-shot HSE06": -1.857, "methods_agree_on_the_sign": "yes"}}, "r²SCAN+rVV10_stress": {"about": "The film's stress beyond its crystal's, as the mean of its two faces. It's positive where a face would shrink, and x is along the cell's first axis.", "surface_stress_N_per_m": {"xx": 0.8, "yy": 1.52, "xy": 0.04}}, "levels_eV": {"the_top's_vacuum_over_the_bottom's": {"r²SCAN+rVV10": 0.0, "r²SCAN": 0.0, "PBEsol": 0.0, "LDA": 0.0}, "about_the_edges": "Against the vacuum beside each face. The film's own edges are its last filled and first empty levels, wherever in the film they lie. The crystal's edges are those of the bulk, placed by the mean potential at the middle layers' cations, so they leave out surface states and confinement.", "the_film's_own_edges": {"r²SCAN+rVV10": {"top": {"ionisation_energy": 7.59, "electron_affinity": 3.86}, "bottom": {"ionisation_energy": 7.59, "electron_affinity": 3.85}, "gap": 3.73}, "one-shot HSE06": {"top": {"ionisation_energy": 8.28, "electron_affinity": 3.42}, "bottom": {"ionisation_energy": 8.28, "electron_affinity": 3.41}, "gap": 4.86}}, "the_crystal's_edges": {"r²SCAN+rVV10": {"top": {"ionisation_energy": 8.07, "electron_affinity": 3.92}, "bottom": {"ionisation_energy": 8.07, "electron_affinity": 3.92}, "gap": 4.15}, "one-shot HSE06": {"top": {"ionisation_energy": 8.8, "electron_affinity": 3.49}, "bottom": {"ionisation_energy": 8.8, "electron_affinity": 3.49}, "gap": 5.31}}, "change_in_the_crystal's_ionisation_energy_from_the_bare_film_as_the_faces'_mean": {"r²SCAN+rVV10": 0.91, "one-shot HSE06": 0.91, "methods_agree_on_the_sign": "yes"}, "a_triplet's_energy_over_this_state_in_r²SCAN+rVV10": "about 4.2. "}, "r²SCAN+rVV10_structure": {"about": "Coordinations are Hoppe's effective ones, with their weighted bond lengths. An anion's charge is Bader's, with its hydrogens'. A face's anions are those down to 1.2 Å under its outer layer of cations.", "space_group_within_0.05_A": "P-1", "its_cut_leaves_two_like_faces": true, "the_crystal": {"coordination": 6.7, "bond_A": 2.143, "bader_charge_e": 2.68, "anions": ["4 O on 3 cations at 2.10 Å, -1.31 e", "4 O on 4 cations at 2.21 Å, -1.36 e"]}, "layers_of_cations_from_the_top": {"coordination": [6.4, 6.8, 6.7, 6.8, 6.4], "bond_A": [2.187, 2.143, 2.142, 2.143, 2.187], "bader_charge_e": [2.64, 2.68, 2.67, 2.68, 2.64]}, "spacings_between_them_A": [3.143, 3.17, 3.17, 3.143], "their_changes_from_the_crystal's_percent": [-0.6, 0.3, 0.3, -0.5], "each_face's_anions_and_any_foreign_ones_inside": {"top": ["2 Cl on 2 cations at 2.67 Å, -0.69 e", "5 O on 3 cations at 2.12 Å, -1.31 e", "2 O on 4 cations at 2.19 Å, -1.34 e"], "bottom": ["2 Cl on 2 cations at 2.67 Å, -0.69 e", "5 O on 3 cations at 2.12 Å, -1.31 e", "2 O on 4 cations at 2.19 Å, -1.34 e"]}, "cell_A": [[6.76, 0.0, 0.0], [3.255, 6.566, 0.0], [0.0, 0.0, 30.9]], "fractional_positions": {"Cl": "0.3673 0.9714 0.7735; 0.7936 0.2279 0.7666; 0.9223 0.6736 0.2334; 0.3483 0.9299 0.2265", "O": "0.1515 0.3685 0.7271; 0.7204 0.8788 0.7173; 0.3972 0.5372 0.7166; 0.1193 0.9047 0.6967; 0.7950 0.5418 0.6816; 0.3539 0.0778 0.6744; 0.7037 0.2067 0.6677; 0.0938 0.6040 0.6416; 0.4513 0.7263 0.6307; 0.0087 0.2461 0.6245; 0.6934 0.8955 0.6090; 0.4161 0.2716 0.5958; 0.0967 0.9191 0.5809; 0.6576 0.4411 0.5747; 0.0168 0.5620 0.5621; 0.3977 0.9684 0.5401; 0.7542 0.0926 0.5284; 0.3147 0.6157 0.5215; 0.9967 0.2631 0.5065; 0.7192 0.6382 0.4935; 0.4011 0.2857 0.4785; 0.9615 0.8087 0.4716; 0.3179 0.9329 0.4599; 0.6989 0.3393 0.4380; 0.0580 0.4601 0.4253; 0.6188 0.9822 0.4191; 0.2994 0.6296 0.4042; 0.0222 0.0057 0.3910; 0.7069 0.6552 0.3755; 0.2644 0.1750 0.3693; 0.6220 0.2972 0.3584; 0.0119 0.6950 0.3323; 0.3618 0.8237 0.3256; 0.9207 0.3596 0.3184; 0.5963 0.9967 0.3033; 0.3185 0.3644 0.2835; 0.9952 0.0228 0.2827; 0.5644 0.5330 0.2730", "Zr": "0.4989 0.2104 0.7171; 0.0358 0.6667 0.7043; 0.4786 0.7669 0.7018; 0.0055 0.2140 0.6940; 0.8099 0.5843 0.6134; 0.3354 0.0327 0.6047; 0.7685 0.1346 0.6018; 0.2982 0.5825 0.5906; 0.1137 0.9531 0.5112; 0.6419 0.3982 0.5027; 0.0742 0.5031 0.4973; 0.6019 0.9482 0.4889; 0.4175 0.3186 0.4094; 0.9468 0.7666 0.3982; 0.3799 0.8685 0.3953; 0.9058 0.3169 0.3867; 0.7104 0.6875 0.3060; 0.2369 0.1346 0.2982; 0.6797 0.2349 0.2957; 0.2170 0.6912 0.2829"}}, "run_times": ["a crystal's r²SCAN+rVV10 relaxation in VASP, with steps from PET-MAD (12 atoms): 274 s on 16 vCPUs (AMD EPYC).", "a search of the faces with the learned potential PET-MAD, 5 runs (60 to 62 atoms): 151 to 253 s each on 16 vCPUs (AMD EPYC).", "a film's r²SCAN+rVV10 relaxation in VASP, with steps from PET-MAD, 2 runs (60 to 62 atoms): 602 to 756 s each on 16 vCPUs (AMD EPYC, Intel Xeon).", "relaxations with the learned potential PET-MAD, 2 runs (60 to 62 atoms): 47 to 57 s each on 8 vCPUs (AMD EPYC, Intel Xeon).", "a film's single points in VASP, in r²SCAN+rVV10, r²SCAN, PBEsol and the LDA, with Bader's charges by critic2, 2 runs (60 to 62 atoms): 1,135 to 1,488 s each on 16 vCPUs (AMD EPYC).", "a film's r²SCAN+rVV10 single point in VASP, as a triplet (62 atoms): 3,115 s on 16 vCPUs (AMD EPYC).", "a film's one-shot HSE06 single point in VASP, after one in r²SCAN+rVV10, 2 runs (60 to 62 atoms): 1,290 to 1,737 s each on 16 vCPUs (AMD EPYC).", "a crystal's single points in VASP, in r²SCAN+rVV10, r²SCAN, PBEsol and the LDA, with Bader's charges by critic2 (12 atoms): 253 s on 8 vCPUs (AMD EPYC).", "a crystal's one-shot HSE06 single point in VASP, after one in r²SCAN+rVV10, 2 runs (12 atoms): 197 to 276 s each on 8 vCPUs (AMD EPYC).", "a crystal's single points in VASP, in r²SCAN+rVV10, r²SCAN, PBEsol and the LDA, with Bader's charges by critic2 (12 atoms): 179 s on 16 vCPUs (AMD EPYC).", "a molecule's r²SCAN+rVV10 relaxation in VASP, and its single points in the other functionals, 2 runs (2 to 3 atoms): 239 to 457 s each on 16 vCPUs (AMD EPYC)."]}